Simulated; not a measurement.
{"formula": "Sr5CaAs4", "space_group": "Immm", "property": "electric field gradients and quadrupole couplings", "method": {"name": "r²SCAN+rVV10", "program": "dft", "known_error": "In our tests on 74 crystals, 83 quadrupole couplings of various elements lay typically 10% from the measured ones, and within 25% four times in five, though small ones can be far off."}, "notes": ["The gradients are for atoms at rest. Vzz is the tensor's principal value of largest size. A coupling is the size of eQVzz/h, for the isotope's tabulated quadrupole moment Q (Stone, IAEA, INDC(NDS)-0833, 2021). A site's number counts its element's sites in the structure's order."], "caution": "Some of these results are doubtful; see the notes after them.", "values": {"sites": {"Sr1": {"Vzz_1e21_V_per_m2": 17.7, "asymmetry": 0.09, "isotope": "87Sr", "quadrupole_coupling_size_MHz": 130, "highest_NQR_line_MHz": 21.7}, "Sr2": {"Vzz_1e21_V_per_m2": -4.86, "asymmetry": 0.26, "isotope": "87Sr", "quadrupole_coupling_size_MHz": 35.8, "highest_NQR_line_MHz": 5.94}, "Ca": {"Vzz_1e21_V_per_m2": 5.24, "asymmetry": 0.14, "isotope": "43Ca", "quadrupole_coupling_size_MHz": 5.17, "highest_NQR_line_MHz": 1.11}, "As1": {"Vzz_1e21_V_per_m2": -1.96, "asymmetry": 0.65, "Vzz_axis": "along b", "isotope": "75As", "quadrupole_coupling_size_MHz": 14.7, "highest_NQR_line_MHz": 7.86}, "As2": {"Vzz_1e21_V_per_m2": 7.15, "asymmetry": 0.46, "Vzz_axis": "along c", "isotope": "75As", "quadrupole_coupling_size_MHz": 53.8, "highest_NQR_line_MHz": 27.9}}}, "structure": {"cell": {"a": 4.536, "b": 8.452, "c": 18.217}, "sites": [["Sr", "2a", 0, 0, 0], ["Sr", "8l", 0, 0.2264, 0.3351], ["Ca", "2d", 0.5, 0, 0.5], ["As", "4h", 0, 0.2451, 0.5], ["As", "4j", 0.5, 0, 0.2851]], "relaxed_in": "r²SCAN+rVV10", "starting_structure": "a calculated one from the Alexandria database"}, "ground_state": {"method": "r²SCAN+rVV10", "program": "dft", "energy_above_hull_meV_per_atom": 112, "magnetic_order": "none"}, "notes_on_the_results": {"notes": ["By Löwdin's projections, As1's p orbital along the axis of Vzz holds 1.41 electrons, and the two across it 1.39 each on average; As2's p orbital along the axis of Vzz holds 1.35 electrons, and the two across it 1.40 each on average. These counts move charge from anions to cations, so they compare only between sites with like neighbours, and to about 0.03 electron. In our tests an imbalance of under 0.2 electron followed the gradient poorly.", "At Sr1, Sr2 and Ca, a coarser mesh of k-points may change the gradient by up to a quarter, or by 0.04 × 10²¹ V/m² where it is small.", "The remaining notes are on the crystal's structure and ground state.", "The ground state's bands, in r²SCAN+rVV10, touch or overlap only slightly, and that functional can close a real gap."]}, "run_times": {"this_property": ["r²SCAN+rVV10 single point with electric field gradients, 2 runs (10 atoms): 19 s (588 k-points) and 31 s (1,080 k-points) on 16 vCPUs (AMD EPYC).", "r²SCAN+rVV10 single point (10 atoms, 288 k-points): 17 s on 16 vCPUs (AMD EPYC).", "Together these used 18 vCPU-minutes."]}}